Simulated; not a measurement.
{"material": "amorphous SiO₂/largely crystalline HfO₂ with an oxide layer of 75% Ti and 25% Bi", "family": "dipole layers between amorphous silica and largely crystalline hafnia", "design": {"dopant": "Ti", "codopant": "Bi", "share": 25}, "added_cations_1e14_per_cm2": {"Bi": 1.81, "Ti": 5.44}, "method": "Learned potentials made this structure. NEP89 quenched the two films, and PET-MAD relaxed them, and then, with every mass set to 25 u, melted the middle of the stack at 5000 K, held it at 3200 K for 4.5 ps, cooled it to 1400 K in 9 ps and then to 100 K, and relaxed it. r²SCAN at 500 eV (PAW, Γ point, dipole correction) then relaxed it for up to 12 steps, towards 0.12 eV/Å. Atoms tagged 0 stayed where the potentials put them, and those tagged 2 moved as one body. The undoped stacks' and crystalline oxides' values were calculated beforehand in the DFT code, with the same PAW files. A threshold shift is the vacuum step of a blank, which is the same stack with a layer of HfO₂, less this stack's.", "check_against_measurements": "This method missed its check: for six elements, differences between mean shifts were 0.32 V off, where 0.25 was allowed and predicting no change gives 0.44. That supports a large change's direction, and not its size. The other quantities are unchecked. No measured shift was compared for Bi. Measured with Ti alone, in other stacks: about +0.25 V for 1 nm of its oxide (Maeng et al., Applied Physics Letters 96, 082905, 2010).", "limits": "There is no silicon channel, gate metal or fixed charge, and the layer was put at the interface by hand. The potentials have no explicit long-range electrostatics. PET-MAD's energies favour large dipoles more than r²SCAN's do, so it probably exaggerates differences between layers. The slab's free faces can set its gap. The melt's height is fixed by an assumed volume for each oxide, which the added thickness mostly repeats.", "note": "This is one small glass. Its step scatters from glass to glass by 0.6 to 1.2 V, depending on the layer, so only the mean of many is a prediction. A state's shares are as the DFT code divides it among the atoms, and another division would give other shares.", "zero_of_the_shifts": "The blank only adds HfO₂ to HfO₂, which should shift nothing, yet its vacuum step lies 0.26 ± 0.05 V from that of the stack with no layer, for an unknown cause. So the zero of these shifts is unsure by about that much, and those from the blank were mostly more negative than the measured ones.", "threshold_shift_of_all_cells_V": {"mean": -0.28, "standard_error": 0.057, "cells": 126, "mean_from_the_stack_with_no_layer": -0.018}, "r2SCAN": {"vacuum_step_hafnia_less_silica_eV": -1.808, "slab_gap_eV": 1.79, "highest_filled_state_shares": {"O": 0.89, "Si": 0.05, "Hf": 0.0, "Ti": 0.0, "Bi": 0.06}, "lowest_empty_state_shares": {"O": 0.21, "Si": 0.01, "Hf": 0.02, "Ti": 0.76, "Bi": 0.0}, "threshold_shift_V": 0.792, "largest_force_left_eV_per_angstrom": 0.114, "dopants": {"Bi": {"effective_coordination_number": 3.03, "oxygen_bond_angstrom": 2.208, "share_of_its_oxygens_on_Si": 0.86, "share_of_its_oxygens_on_Hf": 0.14}, "Ti": {"effective_coordination_number": 4.76, "oxygen_bond_angstrom": 1.915, "share_of_its_oxygens_on_Si": 0.23, "share_of_its_oxygens_on_Hf": 0.81}}, "Si_O_Si_bridges": 42, "oxygens_on_one_Si": 12, "O_O_bonds": 0}, "structure_from_the_learned_potentials": {"cell_angstrom": [10.5, 10.5, 29.0], "elements": "O Si O O O Si Si Si Si O O Si O O O O Si O O O O O O Si O Si O O O O O Si O O O O Si O O Si O O Si O Si Si O O O Si Si Si Si O Si Si O Si O O O Si Si O O O O O O O O O O Hf O O O Hf Hf Hf O O O Hf O O O O Hf Hf Hf Hf O Hf Hf O O O O O Hf Hf O O O Hf Hf Hf O O O O O O O Hf O O O O O O O Hf O O Hf Hf Hf O O Hf O O O O Hf O O O O O O Hf O O O O Ti O O Bi O O Ti O Bi Ti Ti O O Ti O Ti O O O", "tags": "10011101111111000001100011010111011110101011100001010001110100000111000122221112212121111111212211222121222122221112111221121212211122112211221211111111111111111111111", "positions_angstrom": [[4.154, 7.804, 11.516], [4.524, 10.298, 5.796], [1.972, 4.996, 6.342], [3.282, 0.16, 9.584], [4.789, 6.322, 9.432], [4.858, 2.968, 11.866], [3.104, 3.962, 6.913], [1.261, 5.062, 12.89], [5.26, 7.555, 10.34], [0.832, 8.428, 10.398], [1.804, 3.688, 13.557], [0.866, 9.333, 11.769], [2.196, 10.244, 11.862], [7.812, 4.758, 11.084], [4.598, 0.019, 7.434], [3.506, 0.895, 5.133], [0.924, 6.164, 6.808], [7.426, 4.479, 6.19], [9.435, 8.549, 8.506], [0.446, 4.764, 11.53], [7.694, 0.158, 12.402], [1.912, 10.171, 6.738], [0.801, 6.593, 8.377], [9.848, 1.529, 6.141], [0.28, 5.727, 14.072], [6.814, 6.872, 13.862], [3.828, 8.836, 5.572], [8.905, 2.286, 11.248], [4.62, 3.964, 6.245], [4.413, 3.583, 13.281], [4.635, 3.991, 10.633], [10.387, 7.555, 9.389], [3.237, 8.404, 8.091], [6.457, 2.708, 12.041], [5.29, 6.629, 13.363], [2.625, 5.938, 12.586], [2.722, 0.951, 10.879], [7.57, 10.186, 7.39], [8.621, 3.79, 13.365], [2.565, 8.672, 6.616], [10.167, 10.417, 11.756], [9.697, 3.078, 6.547], [7.9, 3.422, 11.988], [6.781, 7.237, 10.742], [3.776, 7.053, 12.917], [2.15, 1.126, 6.016], [9.974, 0.565, 7.454], [9.91, 5.659, 6.424], [6.497, 2.114, 6.777], [4.742, 4.738, 9.203], [7.138, 0.727, 6.206], [8.79, 0.585, 11.302], [8.919, 4.444, 6.895], [8.658, 4.427, 8.514], [4.135, 9.626, 8.719], [8.049, 6.362, 11.204], [5.343, 8.946, 9.522], [3.208, 3.541, 14.358], [6.092, 4.233, 8.392], [1.587, 2.016, 10.491], [2.488, 2.455, 6.912], [8.942, 10.105, 8.272], [6.124, 3.7, 6.848], [1.508, 7.546, 6.134], [8.492, 1.073, 5.361], [8.076, 6.728, 12.8], [8.572, 0.216, 9.74], [9.364, 6.76, 10.372], [3.309, 4.565, 8.378], [6.03, 0.002, 5.26], [0.724, 1.404, 5.284], [4.042, 1.603, 11.608], [3.602, 2.697, 22.049], [5.352, 3.814, 22.33], [0.105, 5.224, 21.848], [5.345, 5.185, 23.799], [1.843, 6.457, 19.978], [7.252, 0.026, 19.401], [6.893, 5.014, 19.783], [7.105, 1.231, 23.44], [7.103, 10.474, 21.858], [7.57, 3.916, 18.12], [1.851, 10.435, 23.812], [6.582, 5.126, 16.663], [7.099, 7.948, 22.041], [5.351, 9.272, 19.941], [1.788, 9.259, 20.187], [3.077, 2.16, 15.151], [1.744, 7.93, 18.578], [3.617, 0.285, 19.613], [0.215, 5.162, 19.745], [2.951, 0.639, 16.364], [3.59, 5.225, 21.848], [8.903, 2.581, 17.584], [8.856, 3.813, 22.333], [8.849, 5.188, 23.8], [1.775, 1.353, 19.744], [5.265, 3.94, 20.279], [8.857, 10.435, 23.81], [5.352, 10.436, 23.813], [5.35, 9.066, 22.34], [3.704, 5.358, 19.712], [3.599, 10.473, 21.856], [3.036, 9.728, 18.004], [0.104, 2.698, 22.051], [3.596, 6.476, 23.434], [1.853, 3.815, 22.337], [0.072, 0.07, 19.794], [0.104, 10.476, 21.852], [0.098, 7.95, 22.044], [5.356, 2.378, 23.86], [1.845, 7.628, 23.863], [7.306, 6.495, 18.344], [5.017, 5.019, 18.024], [5.464, 1.171, 19.29], [3.604, 1.228, 23.44], [0.104, 3.542, 18.398], [8.854, 4.499, 20.274], [3.644, 7.15, 18.502], [1.855, 2.378, 23.867], [5.35, 7.626, 23.862], [5.262, 6.863, 16.496], [7.31, 1.222, 17.594], [7.097, 6.478, 23.429], [0.004, 9.364, 18.076], [7.095, 5.224, 21.844], [5.636, 7.732, 18.535], [8.85, 9.066, 22.336], [0.104, 1.227, 23.44], [8.866, 9.423, 20.246], [2.044, 7.146, 16.545], [8.942, 7.658, 17.42], [7.106, 2.699, 22.046], [8.846, 7.628, 23.861], [7.324, 8.997, 18.024], [1.936, 3.915, 20.202], [1.848, 9.066, 22.337], [3.598, 7.949, 22.05], [3.484, 1.916, 17.955], [0.711, 8.416, 13.107], [1.849, 5.186, 23.81], [8.854, 2.378, 23.867], [5.48, 6.532, 20.13], [0.098, 6.48, 23.434], [3.468, 4.839, 15.336], [1.642, 9.84, 15.37], [9.086, 1.32, 19.289], [0.929, 1.242, 17.104], [9.127, 4.922, 14.742], [9.056, 0.389, 15.592], [9.269, 3.534, 15.859], [0.059, 3.517, 9.882], [7.07, 5.472, 14.689], [3.096, 7.873, 14.143], [1.35, 8.031, 14.786], [4.98, 0.496, 16.312], [7.21, 10.421, 14.468], [5.548, 1.862, 17.353], [0.041, 10.232, 16.33], [5.916, 3.227, 16.247], [2.603, 4.605, 17.973], [1.873, 2.909, 18.536], [8.694, 6.05, 16.303], [3.571, 5.96, 16.747], [7.046, 8.308, 14.598], [10.301, 6.813, 18.603], [10.126, 8.35, 15.836]]}, "structure_after_r2SCAN": {"cell_angstrom": [10.5, 10.5, 29.0], "elements": "O Si O O O Si Si Si Si O O Si O O O O Si O O O O O O Si O Si O O O O O Si O O O O Si O O Si O O Si O Si Si O O O Si Si Si Si O Si Si O Si O O O Si Si O O O O O O O O O O Hf O O O Hf Hf Hf O O O Hf O O O O Hf Hf Hf Hf O Hf Hf O O O O O Hf Hf O O O Hf Hf Hf O O O O O O O Hf O O O O O O O Hf O O Hf Hf Hf O O Hf O O O O Hf O O O O O O Hf O O O O Ti O O Bi O O Ti O Bi Ti Ti O O Ti O Ti O O O", "tags": "10011101111111000001100011010111011110101011100001010001110100000111000122221112212121111111212211222121222122221112111221121212211122112211221211111111111111111111111", "positions_angstrom": [[4.282, 7.799, 11.48], [4.524, 10.298, 5.796], [1.972, 4.996, 6.342], [3.224, 0.132, 9.536], [4.829, 6.345, 9.374], [4.964, 2.923, 11.752], [3.104, 3.962, 6.913], [1.452, 4.968, 12.743], [5.348, 7.567, 10.269], [0.898, 8.48, 10.323], [1.942, 3.568, 13.41], [0.943, 9.341, 11.712], [2.25, 10.276, 11.856], [7.857, 4.763, 11.008], [4.598, 0.019, 7.434], [3.506, 0.895, 5.133], [0.924, 6.164, 6.808], [7.426, 4.479, 6.19], [9.435, 8.549, 8.506], [0.568, 4.719, 11.422], [7.786, 0.221, 12.441], [1.912, 10.171, 6.738], [0.801, 6.593, 8.377], [9.848, 1.529, 6.141], [0.54, 5.707, 13.946], [6.938, 6.763, 13.788], [3.828, 8.836, 5.572], [9.018, 2.28, 11.129], [4.62, 3.964, 6.245], [4.578, 3.415, 13.224], [4.662, 4.033, 10.623], [10.427, 7.584, 9.365], [3.237, 8.404, 8.091], [6.562, 2.664, 11.845], [5.435, 6.483, 13.243], [2.822, 5.802, 12.4], [2.75, 0.956, 10.831], [7.57, 10.186, 7.39], [8.762, 3.734, 13.214], [2.565, 8.672, 6.616], [10.214, 10.388, 11.754], [9.697, 3.078, 6.547], [7.991, 3.402, 11.853], [6.879, 7.247, 10.631], [3.931, 6.928, 12.804], [2.15, 1.126, 6.016], [9.974, 0.565, 7.454], [9.91, 5.659, 6.424], [6.497, 2.114, 6.777], [4.751, 4.758, 9.185], [7.138, 0.727, 6.206], [8.855, 0.589, 11.286], [8.919, 4.444, 6.895], [8.658, 4.427, 8.514], [4.135, 9.626, 8.719], [8.123, 6.356, 11.123], [5.379, 8.977, 9.49], [3.326, 3.355, 14.235], [6.092, 4.233, 8.392], [1.613, 2.016, 10.457], [2.488, 2.455, 6.912], [8.942, 10.105, 8.272], [6.124, 3.7, 6.848], [1.508, 7.546, 6.134], [8.492, 1.073, 5.361], [8.184, 6.714, 12.713], [8.58, 0.179, 9.75], [9.468, 6.747, 10.357], [3.309, 4.565, 8.378], [6.03, 0.002, 5.26], [0.724, 1.404, 5.284], [4.118, 1.59, 11.453], [3.888, 2.4, 21.835], [5.638, 3.517, 22.117], [0.391, 4.927, 21.635], [5.631, 4.888, 23.586], [2.103, 6.148, 19.788], [7.521, -0.209, 19.212], [7.183, 4.716, 19.56], [7.391, 0.934, 23.226], [7.388, 10.178, 21.644], [7.884, 3.658, 17.867], [2.137, 10.138, 23.598], [6.829, 4.871, 16.484], [7.385, 7.651, 21.827], [5.613, 8.986, 19.78], [2.08, 8.993, 19.982], [3.186, 1.967, 15.019], [1.99, 7.639, 18.416], [3.893, -0.0, 19.426], [0.484, 4.849, 19.517], [3.226, 0.365, 16.164], [3.876, 4.928, 21.635], [9.193, 2.262, 17.257], [9.141, 3.516, 22.119], [9.134, 4.891, 23.586], [2.068, 1.081, 19.565], [5.56, 3.64, 20.055], [9.143, 10.138, 23.596], [5.638, 10.139, 23.599], [5.635, 8.769, 22.126], [3.973, 5.056, 19.514], [3.885, 10.176, 21.642], [3.365, 9.461, 17.788], [0.39, 2.401, 21.837], [3.881, 6.179, 23.22], [2.138, 3.518, 22.123], [0.356, -0.178, 19.599], [0.39, 10.179, 21.638], [0.384, 7.653, 21.83], [5.642, 2.081, 23.646], [2.13, 7.331, 23.65], [7.573, 6.256, 18.177], [5.291, 4.751, 17.828], [5.72, 0.891, 19.117], [3.889, 0.932, 23.226], [0.37, 3.235, 18.161], [9.138, 4.173, 20.064], [3.893, 6.871, 18.34], [2.141, 2.081, 23.653], [5.636, 7.329, 23.648], [5.476, 6.628, 16.334], [7.495, 1.004, 17.425], [7.383, 6.182, 23.215], [0.308, 9.091, 17.916], [7.381, 4.927, 21.631], [5.877, 7.463, 18.383], [9.136, 8.769, 22.122], [0.39, 0.93, 23.226], [9.152, 9.154, 20.031], [2.219, 6.934, 16.411], [9.18, 7.456, 17.31], [7.392, 2.402, 21.832], [9.131, 7.331, 23.647], [7.558, 8.772, 17.839], [2.202, 3.616, 19.992], [2.134, 8.769, 22.123], [3.884, 7.652, 21.836], [3.779, 1.63, 17.757], [0.842, 8.344, 12.993], [2.135, 4.889, 23.597], [9.139, 2.082, 23.653], [5.743, 6.23, 19.941], [0.384, 6.183, 23.22], [3.602, 4.656, 15.188], [1.846, 9.622, 15.221], [9.361, 1.026, 19.014], [1.279, 0.982, 17.012], [9.356, 4.837, 14.576], [9.367, 0.534, 15.75], [9.553, 3.456, 15.658], [0.15, 3.503, 9.771], [7.238, 5.339, 14.545], [3.225, 7.685, 14.049], [1.46, 7.802, 14.62], [5.258, 0.315, 16.01], [7.417, 10.298, 14.515], [5.779, 1.66, 17.168], [0.302, 10.04, 16.224], [6.183, 2.986, 16.027], [2.867, 4.326, 17.784], [2.136, 2.603, 18.314], [8.922, 5.947, 16.086], [3.784, 5.764, 16.584], [7.122, 8.202, 14.538], [10.551, 6.521, 18.419], [10.24, 8.262, 15.658]]}, "run_times": ["melt and quench of 2 cells with the learned potential PET-MAD, 64 runs (167 atoms): 2,158 to 6,281 s each on 4 vCPUs (AMD EPYC, Intel Xeon).", "r²SCAN relaxation, 128 runs (167 atoms): 103 to 1,185 s each on 16 vCPUs (AMD EPYC, Intel Xeon).", "HSE06 single point, 4 runs (167 atoms): 488 to 725 s each on 16 vCPUs (AMD EPYC, Intel Xeon)."]}